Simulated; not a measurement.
{"formula": "BaAg2BS4", "space_group": "I-42m", "property": "Bader charges", "method": {"name": "r²SCAN, with Bader's analysis of the density", "program": "our DFT code", "known_error": "In our tests on over 100 crystals, our DFT code's and VASP's mean charges of an element differed by 0.01 e in the median, and by about 0.3 e at most, in perchlorates, where our DFT code's match a calculation with all the electrons."}, "notes": ["A Bader charge is not an oxidation state: in a salt it's usually smaller, and in an alloy it also counts how the atoms share the space.", "Our own script averages the atoms' charges, and gives any maximum of the density on a bond between two like atoms of a non-metal or metalloid to those atoms.", "Electrons between the atoms, as in an electride, count as an atom's unless the density has a maximum there."], "structure": {"cell": {"a": 6.545, "c": 7.692}, "sites": [["Ag", "4d", 0, 0.5, 0.25], ["Ba", "2a", 0, 0, 0], ["B", "2b", 0, 0, 0.5], ["S", "8i", 0.1746, 0.1746, 0.3627]], "relaxed_in": "r²SCAN", "starting_structure": "a calculated one from the Alexandria database"}, "values": {"mean_charges_e": {"Ag": 0.43, "Ba": 1.48, "B": 1.65, "S": -1.0}, "mean_basin_volumes_Å3": {"Ag": 20.3, "Ba": 24.5, "B": 3.7, "S": 24.0}}, "ground_state": {"method": "r²SCAN", "program": "our DFT code", "energy_above_hull_meV_per_atom": 16, "magnetic_order": "none"}, "run_times": {"this_property": ["Our DFT code, r²SCAN single point with Bader charges (8 atoms, 8×8×8 k-mesh): 28 s on 4 vCPUs (AMD EPYC)."]}}